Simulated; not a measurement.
{"formula": "Y2Ni2Pd", "space_group": "Immm", "property": "electric field gradients and quadrupole couplings", "method": {"name": "r²SCAN", "program": "our DFT code", "known_error": "In our tests on 74 crystals, 83 quadrupole couplings of various elements lay typically 10% from the measured ones, and within 25% four times in five, though small ones can be far off."}, "notes": ["The gradients are for atoms at rest. Vzz is the tensor's principal value of largest size. A coupling is the size of eQVzz/h, for the isotope's tabulated quadrupole moment Q (Stone, IAEA, INDC(NDS)-0833, 2021).", "The gradient at Pd is what is left of large parts that cancel. In our repeats of gradients over 0.3 × 10²¹ V/m² that passed our other checks, our DFT code's and VASP's sizes differed by over a quarter at 3 of 36 sites of Pd and 12 of 55 of Pt.", "The gradient at Ni is less sure than the known error says. In our repeats of gradients over 0.3 × 10²¹ V/m² that passed our other checks, our DFT code's and VASP's sizes differed by over a quarter at 17 of 48 sites of Ni and 12 of 44 of Ir, against 4% of all others."], "caution": "Some of these results are doubtful; see the notes after them.", "values": {"sites": {"Y": {"Vzz_1e21_V_per_m2": 4.84, "asymmetry": 0.86}, "Ni": {"Vzz_1e21_V_per_m2": 6.36, "asymmetry": 0.16, "Vzz_axis": "along c", "isotope": "61Ni", "quadrupole_coupling_size_MHz": 24.9, "highest_NQR_line_MHz": 12.5}, "Pd": {"Vzz_1e21_V_per_m2": 11.3, "asymmetry": 0.42, "isotope": "105Pd", "quadrupole_coupling_size_MHz": 180, "highest_NQR_line_MHz": 52.4}}}, "structure": {"cell": {"a": 4.083, "b": 5.741, "c": 7.835}, "sites": [["Y", "4i", 0, 0, 0.2839], ["Ni", "4g", 0, 0.2981, 0], ["Pd", "2b", 0, 0.5, 0.5]], "relaxed_in": "r²SCAN", "starting_structure": "a calculated one from the Alexandria database"}, "ground_state": {"method": "r²SCAN", "program": "our DFT code", "energy_above_hull_meV_per_atom": 68, "magnetic_order": "none"}, "notes_on_the_results": {"notes": ["By Löwdin's projections, Ni's d orbitals hold 8.90 electrons, and dxy + dx²−y² − (dxz + dyz)/2 − dz² is −0.02, with z along the axis of Vzz. These counts move charge from anions to cations, so they compare only between sites with like neighbours, and to about 0.03 electron. A positive imbalance makes Vzz more positive, but uneven p orbitals, which aren't counted, often outweigh it.", "At Y and Pd, a coarser mesh of k-points may change the gradient by up to a quarter, or by 0.04 × 10²¹ V/m² where it is small.", "Where the asymmetry is near 1, Vzz's sign and axis say little."]}, "run_times": {"this_property": ["Our DFT code, r²SCAN single point with electric field gradients (5 atoms, 4,800 k-points): 18 s on 16 vCPUs (AMD EPYC).", "Our DFT code, r²SCAN single point with electric field gradients (5 atoms, 2,048 k-points): 36 s on 4 vCPUs (AMD EPYC).", "Our DFT code, r²SCAN single point (5 atoms, 1,152 k-points): 30 s on 4 vCPUs (AMD EPYC).", "Together these used 9.2 vCPU-minutes."]}}